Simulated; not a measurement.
{"series": "Gases splitting across Na–O in amorphous Na₂Si₂O₅", "what_changes": "the gas", "about": "These values are gathered from the members' own records, and the series may have further members that aren't given here. A pair of members is compared in the methods that have both. The methods disagree on it if two put it in opposite orders, each by more than any stated margin, and it's otherwise too close to tell if one is within that margin. Signs are counted likewise. A percentage is null where the mean size is within the margin. Agreement between methods doesn't show that they're right.", "quantities": [{"quantity": "the lowest top over the free gas, in eV", "methods_and_checks": ["Plane-wave PAW DFT in VASP 6.6.1, at Γ, in periodic amorphous cells with no surface, which a learned potential quenched or annealed and DFT relaxed. The learned potential PET-MAD searched the bonds, and r²SCAN+rVV10 repeated a few. The other methods are single points at its structures. A molecule H–Y splits across a bond M–X, to give M–Y and X–H. It reacts, with no second one to help it, and energies have no zero-point term. A top is a path's highest saddle, and its barrier counts from the lowest minimum found before it, inside the film. A lowest value is among the few bonds that DFT repeated, and a typical one is a mean over about three near the potential's median. Energies over the free gas include the strain of making room in a cell of fixed volume, which a surface would spare, and which can outweigh the bonds' own energies in a dense film or for a large molecule. At a metal, Y usually ends among several cations, of which M is only one and needn't be the nearest, so a film's different bonds can give much the same products. In a silicate X may have no second Si, so that the reaction there cuts no bridge between two Si. These reactions missed our thin check against measurements: the lowest energies of reaction were about 1.1 eV (530%) too low, the measured ones lay between our lowest and typical ones, and one of three orders was wrong. In small molecules all four functionals put such tops about 0.2 eV (15%) under CCSD(T)'s, so their agreement doesn't bound the error. A typical value is also unsure by about 0.2 eV (11 to 27%), from the choice of bonds. In films with a metal, a harder search moved values by up to 0.4 eV (about half their size), and a large molecule's typical ones by far more."], "members": [{"member": "H₂", "note": "M and X stay bonded.", "r²SCAN+rVV10": 0.9, "r²SCAN": 1.02, "rev-vdW-DF2": 1.04, "PBE0-D3(BJ)": 0.83}, {"member": "NH₃", "note": "With the gas taken from the path's start, the film relaxes to a form 0.51 eV over its first, so energies over the bare film may be too high by as much, and the barrier off by as much.", "r²SCAN+rVV10": 0.32, "r²SCAN": 0.57, "rev-vdW-DF2": 0.57, "PBE0-D3(BJ)": 0.39}, {"member": "H₂O", "note": "Of the 5 bonds studied, the molecule gives products that would hardly last at 1. With the gas taken from the path's start, the film relaxes to a form 0.20 eV over its first, so energies over the bare film may be too high by as much, and the barrier off by as much.", "r²SCAN+rVV10": -0.72, "r²SCAN": -0.54, "rev-vdW-DF2": -0.54, "PBE0-D3(BJ)": -0.63}, {"member": "HF", "note": "Of the 5 bonds studied, the molecule falls apart with no barrier once it's put there at 3 and falls apart from a start with the bond already open at 2. The lowest start from which it falls apart lies about 1.3 eV under the free gas, in r²SCAN+rVV10."}], "agreement": {"margin": 0.1, "all methods": {"on_each_member's_sign": {"agree": 3, "disagree": 0}, "on_each_pair's_order": {"agree": 3, "disagree": 0}}, "r²SCAN against r²SCAN+rVV10": {"on_each_member's_sign": {"agree": 3, "disagree": 0}, "on_each_pair's_order": {"agree": 3, "disagree": 0}, "mean_difference": 0.183, "mean_absolute_difference_as_percent_of_the_mean_size": 28.4, "mean_absolute_difference_in_changes_between_members_as_percent_of_their_mean_size": 8.0}, "rev-vdW-DF2 against r²SCAN+rVV10": {"on_each_member's_sign": {"agree": 3, "disagree": 0}, "on_each_pair's_order": {"agree": 3, "disagree": 0}, "mean_difference": 0.19, "mean_absolute_difference_as_percent_of_the_mean_size": 29.4, "mean_absolute_difference_in_changes_between_members_as_percent_of_their_mean_size": 6.8}, "PBE0-D3(BJ) against r²SCAN+rVV10": {"on_each_member's_sign": {"agree": 3, "disagree": 0}, "on_each_pair's_order": {"agree": 3, "disagree": 0}, "mean_difference": 0.03, "mean_absolute_difference_as_percent_of_the_mean_size": 11.9, "mean_absolute_difference_in_changes_between_members_as_percent_of_their_mean_size": 9.9}}}, {"quantity": "the barrier at the bond with the lowest top, in eV", "methods_and_checks": ["Plane-wave PAW DFT in VASP 6.6.1, at Γ, in periodic amorphous cells with no surface, which a learned potential quenched or annealed and DFT relaxed. The learned potential PET-MAD searched the bonds, and r²SCAN+rVV10 repeated a few. The other methods are single points at its structures. A molecule H–Y splits across a bond M–X, to give M–Y and X–H. It reacts, with no second one to help it, and energies have no zero-point term. A top is a path's highest saddle, and its barrier counts from the lowest minimum found before it, inside the film. A lowest value is among the few bonds that DFT repeated, and a typical one is a mean over about three near the potential's median. Energies over the free gas include the strain of making room in a cell of fixed volume, which a surface would spare, and which can outweigh the bonds' own energies in a dense film or for a large molecule. At a metal, Y usually ends among several cations, of which M is only one and needn't be the nearest, so a film's different bonds can give much the same products. In a silicate X may have no second Si, so that the reaction there cuts no bridge between two Si. These reactions missed our thin check against measurements: the lowest energies of reaction were about 1.1 eV (530%) too low, the measured ones lay between our lowest and typical ones, and one of three orders was wrong. In small molecules all four functionals put such tops about 0.2 eV (15%) under CCSD(T)'s, so their agreement doesn't bound the error. A typical value is also unsure by about 0.2 eV (11 to 27%), from the choice of bonds. In films with a metal, a harder search moved values by up to 0.4 eV (about half their size), and a large molecule's typical ones by far more."], "members": [{"member": "H₂", "note": "M and X stay bonded.", "r²SCAN+rVV10": 1.04, "r²SCAN": 1.07, "rev-vdW-DF2": 1.13, "PBE0-D3(BJ)": 1.0}, {"member": "NH₃", "note": "With the gas taken from the path's start, the film relaxes to a form 0.51 eV over its first, so energies over the bare film may be too high by as much, and the barrier off by as much.", "r²SCAN+rVV10": 0.98, "r²SCAN": 0.99, "rev-vdW-DF2": 1.06, "PBE0-D3(BJ)": 1.03}, {"member": "H₂O", "note": "Of the 5 bonds studied, the molecule gives products that would hardly last at 1. With the gas taken from the path's start, the film relaxes to a form 0.20 eV over its first, so energies over the bare film may be too high by as much, and the barrier off by as much.", "r²SCAN+rVV10": 0.53, "r²SCAN": 0.53, "rev-vdW-DF2": 0.56, "PBE0-D3(BJ)": 0.55}, {"member": "HF", "note": "Of the 5 bonds studied, the molecule falls apart with no barrier once it's put there at 3 and falls apart from a start with the bond already open at 2."}], "agreement": {"margin": 0.1, "all methods": {"on_each_member's_sign": {"agree": 3, "disagree": 0}, "on_each_pair's_order": {"agree": 2, "disagree": 0, "too_close_to_tell": 1}}, "r²SCAN against r²SCAN+rVV10": {"on_each_member's_sign": {"agree": 3, "disagree": 0}, "on_each_pair's_order": {"agree": 2, "disagree": 0, "too_close_to_tell": 1}, "mean_difference": 0.0133, "mean_absolute_difference_as_percent_of_the_mean_size": 1.6, "mean_absolute_difference_in_changes_between_members_as_percent_of_their_mean_size": 5.9}, "rev-vdW-DF2 against r²SCAN+rVV10": {"on_each_member's_sign": {"agree": 3, "disagree": 0}, "on_each_pair's_order": {"agree": 2, "disagree": 0, "too_close_to_tell": 1}, "mean_difference": 0.0667, "mean_absolute_difference_as_percent_of_the_mean_size": 7.8, "mean_absolute_difference_in_changes_between_members_as_percent_of_their_mean_size": 11.8}, "PBE0-D3(BJ) against r²SCAN+rVV10": {"on_each_member's_sign": {"agree": 3, "disagree": 0}, "on_each_pair's_order": {"agree": 2, "disagree": 0, "too_close_to_tell": 1}, "mean_difference": 0.01, "mean_absolute_difference_as_percent_of_the_mean_size": 4.3, "mean_absolute_difference_in_changes_between_members_as_percent_of_their_mean_size": 17.6}}}, {"quantity": "the lowest energy of reaction, in eV", "methods_and_checks": ["Plane-wave PAW DFT in VASP 6.6.1, at Γ, in periodic amorphous cells with no surface, which a learned potential quenched or annealed and DFT relaxed. The learned potential PET-MAD searched the bonds, and r²SCAN+rVV10 repeated a few. The other methods are single points at its structures. A molecule H–Y splits across a bond M–X, to give M–Y and X–H. It reacts, with no second one to help it, and energies have no zero-point term. A top is a path's highest saddle, and its barrier counts from the lowest minimum found before it, inside the film. A lowest value is among the few bonds that DFT repeated, and a typical one is a mean over about three near the potential's median. Energies over the free gas include the strain of making room in a cell of fixed volume, which a surface would spare, and which can outweigh the bonds' own energies in a dense film or for a large molecule. At a metal, Y usually ends among several cations, of which M is only one and needn't be the nearest, so a film's different bonds can give much the same products. In a silicate X may have no second Si, so that the reaction there cuts no bridge between two Si. These reactions missed our thin check against measurements: the lowest energies of reaction were about 1.1 eV (530%) too low, the measured ones lay between our lowest and typical ones, and one of three orders was wrong. In small molecules all four functionals put such tops about 0.2 eV (15%) under CCSD(T)'s, so their agreement doesn't bound the error. A typical value is also unsure by about 0.2 eV (11 to 27%), from the choice of bonds. In films with a metal, a harder search moved values by up to 0.4 eV (about half their size), and a large molecule's typical ones by far more."], "members": [{"member": "H₂", "note": "M and X stay bonded.", "r²SCAN+rVV10": 0.52, "r²SCAN": 0.64, "rev-vdW-DF2": 0.54, "PBE0-D3(BJ)": 0.42}, {"member": "NH₃", "note": "With the gas taken from the path's start, the film relaxes to a form 0.20 eV over its first, so energies over the bare film may be too high by as much, and the barrier off by as much.", "r²SCAN+rVV10": 0.14, "r²SCAN": 0.38, "rev-vdW-DF2": 0.37, "PBE0-D3(BJ)": 0.17}, {"member": "H₂O", "note": "With the final settings the products lie 0.03 eV under the top, so they would hardly last, and this top doesn't count as the lowest.", "r²SCAN+rVV10": -1.05, "r²SCAN": -0.86, "rev-vdW-DF2": -0.89, "PBE0-D3(BJ)": -0.97}, {"member": "HF", "r²SCAN+rVV10": -2.04, "r²SCAN": -1.91, "rev-vdW-DF2": -1.89, "PBE0-D3(BJ)": -1.95}], "agreement": {"margin": 0.1, "all methods": {"on_each_member's_sign": {"agree": 4, "disagree": 0}, "on_each_pair's_order": {"agree": 6, "disagree": 0}}, "r²SCAN against r²SCAN+rVV10": {"on_each_member's_sign": {"agree": 4, "disagree": 0}, "on_each_pair's_order": {"agree": 6, "disagree": 0}, "mean_difference": 0.17, "mean_absolute_difference_as_percent_of_the_mean_size": 18.1, "mean_absolute_difference_in_changes_between_members_as_percent_of_their_mean_size": 4.7}, "rev-vdW-DF2 against r²SCAN+rVV10": {"on_each_member's_sign": {"agree": 4, "disagree": 0}, "on_each_pair's_order": {"agree": 6, "disagree": 0}, "mean_difference": 0.14, "mean_absolute_difference_as_percent_of_the_mean_size": 14.9, "mean_absolute_difference_in_changes_between_members_as_percent_of_their_mean_size": 7.2}, "PBE0-D3(BJ) against r²SCAN+rVV10": {"on_each_member's_sign": {"agree": 4, "disagree": 0}, "on_each_pair's_order": {"agree": 6, "disagree": 0}, "mean_difference": 0.025, "mean_absolute_difference_as_percent_of_the_mean_size": 8.0, "mean_absolute_difference_in_changes_between_members_as_percent_of_their_mean_size": 7.0}}}, {"quantity": "a typical top over the free gas, in eV", "methods_and_checks": ["Plane-wave PAW DFT in VASP 6.6.1, at Γ, in periodic amorphous cells with no surface, which a learned potential quenched or annealed and DFT relaxed. The learned potential PET-MAD searched the bonds, and r²SCAN+rVV10 repeated a few. The other methods are single points at its structures. A molecule H–Y splits across a bond M–X, to give M–Y and X–H. It reacts, with no second one to help it, and energies have no zero-point term. A top is a path's highest saddle, and its barrier counts from the lowest minimum found before it, inside the film. A lowest value is among the few bonds that DFT repeated, and a typical one is a mean over about three near the potential's median. Energies over the free gas include the strain of making room in a cell of fixed volume, which a surface would spare, and which can outweigh the bonds' own energies in a dense film or for a large molecule. At a metal, Y usually ends among several cations, of which M is only one and needn't be the nearest, so a film's different bonds can give much the same products. In a silicate X may have no second Si, so that the reaction there cuts no bridge between two Si. These reactions missed our thin check against measurements: the lowest energies of reaction were about 1.1 eV (530%) too low, the measured ones lay between our lowest and typical ones, and one of three orders was wrong. In small molecules all four functionals put such tops about 0.2 eV (15%) under CCSD(T)'s, so their agreement doesn't bound the error. A typical value is also unsure by about 0.2 eV (11 to 27%), from the choice of bonds. In films with a metal, a harder search moved values by up to 0.4 eV (about half their size), and a large molecule's typical ones by far more."], "members": [{"member": "H₂", "note": "It's over 2 bonds. The potential found a path of this reaction's own at only 7 of 24 random bonds. M and X stay bonded at 2 of them. A doubt at one of them: With the gas taken from the path's start, the film relaxes to a form 1.40 eV over its first, so energies over the bare film may be too high by as much, and the barrier off by as much.", "r²SCAN+rVV10": 1.68, "r²SCAN": 1.8, "rev-vdW-DF2": 1.83, "PBE0-D3(BJ)": 1.65}, {"member": "NH₃", "note": "It's over 3 bonds. The potential found a path of this reaction's own at only 15 of 24 random bonds. M and X stay bonded at 2 of them. A doubt at one of them: With the gas taken from the path's start, the film relaxes to a form 0.67 eV over its first, so energies over the bare film may be too high by as much, and the barrier off by as much. The path's own end is only 0.18 eV under its top, so the way on to the products' lowest form may pass higher. A doubt at one of them: With the gas taken from the path's start, the film relaxes to a form 0.67 eV over its first, so energies over the bare film may be too high by as much, and the barrier off by as much.", "r²SCAN+rVV10": 1.7, "r²SCAN": 1.96, "rev-vdW-DF2": 1.95, "PBE0-D3(BJ)": 1.73}, {"member": "H₂O", "note": "It's over 3 bonds. The potential found a path of this reaction's own at only 13 of 24 random bonds. M and X stay bonded at 3 of them.", "r²SCAN+rVV10": 0.43, "r²SCAN": 0.64, "rev-vdW-DF2": 0.74, "PBE0-D3(BJ)": 0.58}, {"member": "HF", "note": "Of the 3 typical bonds studied, the molecule falls apart with no barrier once it's put there at 2 and falls apart from a start with the bond already open at 1."}], "agreement": {"margin": 0.1, "all methods": {"on_each_member's_sign": {"agree": 3, "disagree": 0}, "on_each_pair's_order": {"agree": 2, "disagree": 0, "too_close_to_tell": 1}}, "r²SCAN against r²SCAN+rVV10": {"on_each_member's_sign": {"agree": 3, "disagree": 0}, "on_each_pair's_order": {"agree": 2, "disagree": 0, "too_close_to_tell": 1}, "mean_difference": 0.197, "mean_absolute_difference_as_percent_of_the_mean_size": 15.5, "mean_absolute_difference_in_changes_between_members_as_percent_of_their_mean_size": 11.0}, "rev-vdW-DF2 against r²SCAN+rVV10": {"on_each_member's_sign": {"agree": 3, "disagree": 0}, "on_each_pair's_order": {"agree": 2, "disagree": 0, "too_close_to_tell": 1}, "mean_difference": 0.237, "mean_absolute_difference_as_percent_of_the_mean_size": 18.6, "mean_absolute_difference_in_changes_between_members_as_percent_of_their_mean_size": 12.6}, "PBE0-D3(BJ) against r²SCAN+rVV10": {"on_each_member's_sign": {"agree": 3, "disagree": 0}, "on_each_pair's_order": {"agree": 2, "disagree": 0, "too_close_to_tell": 1}, "mean_difference": 0.05, "mean_absolute_difference_as_percent_of_the_mean_size": 5.5, "mean_absolute_difference_in_changes_between_members_as_percent_of_their_mean_size": 14.2}}}, {"quantity": "a typical energy of reaction, in eV", "methods_and_checks": ["Plane-wave PAW DFT in VASP 6.6.1, at Γ, in periodic amorphous cells with no surface, which a learned potential quenched or annealed and DFT relaxed. The learned potential PET-MAD searched the bonds, and r²SCAN+rVV10 repeated a few. The other methods are single points at its structures. A molecule H–Y splits across a bond M–X, to give M–Y and X–H. It reacts, with no second one to help it, and energies have no zero-point term. A top is a path's highest saddle, and its barrier counts from the lowest minimum found before it, inside the film. A lowest value is among the few bonds that DFT repeated, and a typical one is a mean over about three near the potential's median. Energies over the free gas include the strain of making room in a cell of fixed volume, which a surface would spare, and which can outweigh the bonds' own energies in a dense film or for a large molecule. At a metal, Y usually ends among several cations, of which M is only one and needn't be the nearest, so a film's different bonds can give much the same products. In a silicate X may have no second Si, so that the reaction there cuts no bridge between two Si. These reactions missed our thin check against measurements: the lowest energies of reaction were about 1.1 eV (530%) too low, the measured ones lay between our lowest and typical ones, and one of three orders was wrong. In small molecules all four functionals put such tops about 0.2 eV (15%) under CCSD(T)'s, so their agreement doesn't bound the error. A typical value is also unsure by about 0.2 eV (11 to 27%), from the choice of bonds. In films with a metal, a harder search moved values by up to 0.4 eV (about half their size), and a large molecule's typical ones by far more."], "members": [{"member": "H₂", "note": "It's over 2 bonds. The potential found a path of this reaction's own at only 7 of 24 random bonds. M and X stay bonded at 2 of them. A doubt at one of them: With the gas taken from the path's start, the film relaxes to a form 1.40 eV over its first, so energies over the bare film may be too high by as much, and the barrier off by as much.", "r²SCAN+rVV10": 1.54, "r²SCAN": 1.66, "rev-vdW-DF2": 1.61, "PBE0-D3(BJ)": 1.45}, {"member": "NH₃", "note": "It's over 3 bonds. The potential found a path of this reaction's own at only 15 of 24 random bonds. M and X stay bonded at 2 of them. A doubt at one of them: With the gas taken from the path's start, the film relaxes to a form 0.67 eV over its first, so energies over the bare film may be too high by as much, and the barrier off by as much. A doubt at one of them: With the gas taken from the path's start, the film relaxes to a form 0.67 eV over its first, so energies over the bare film may be too high by as much, and the barrier off by as much.", "r²SCAN+rVV10": 1.46, "r²SCAN": 1.71, "rev-vdW-DF2": 1.76, "PBE0-D3(BJ)": 1.48}, {"member": "H₂O", "note": "It's over 3 bonds. The potential found a path of this reaction's own at only 13 of 24 random bonds. M and X stay bonded at 3 of them.", "r²SCAN+rVV10": 0.26, "r²SCAN": 0.46, "rev-vdW-DF2": 0.5, "PBE0-D3(BJ)": 0.37}, {"member": "HF", "note": "It's over 3 bonds. The potential found a path of this reaction's own at only 15 of 24 random bonds. M and X stay bonded at 2 of them.", "r²SCAN+rVV10": -0.97, "r²SCAN": -0.82, "rev-vdW-DF2": -0.77, "PBE0-D3(BJ)": -0.83}], "agreement": {"margin": 0.1, "all methods": {"on_each_member's_sign": {"agree": 4, "disagree": 0}, "on_each_pair's_order": {"agree": 5, "disagree": 0, "too_close_to_tell": 1}}, "r²SCAN against r²SCAN+rVV10": {"on_each_member's_sign": {"agree": 4, "disagree": 0}, "on_each_pair's_order": {"agree": 5, "disagree": 0, "too_close_to_tell": 1}, "mean_difference": 0.18, "mean_absolute_difference_as_percent_of_the_mean_size": 17.0, "mean_absolute_difference_in_changes_between_members_as_percent_of_their_mean_size": 5.0}, "rev-vdW-DF2 against r²SCAN+rVV10": {"on_each_member's_sign": {"agree": 4, "disagree": 0}, "on_each_pair's_order": {"agree": 5, "disagree": 0, "too_close_to_tell": 1}, "mean_difference": 0.203, "mean_absolute_difference_as_percent_of_the_mean_size": 19.1, "mean_absolute_difference_in_changes_between_members_as_percent_of_their_mean_size": 8.4}, "PBE0-D3(BJ) against r²SCAN+rVV10": {"on_each_member's_sign": {"agree": 4, "disagree": 0}, "on_each_pair's_order": {"agree": 5, "disagree": 0, "too_close_to_tell": 1}, "mean_difference": 0.045, "mean_absolute_difference_as_percent_of_the_mean_size": 8.5, "mean_absolute_difference_in_changes_between_members_as_percent_of_their_mean_size": 8.9}}}]}